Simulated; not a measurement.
{"series": "Binding of NH₂OH, to give M(III) with 3 × hydroxylamine, at a net charge of +3", "what_changes": "the element M", "about": "These values are gathered from the members' own records, and the series may have further members that aren't given here. A pair of members is compared in the methods that have both. The methods disagree on it if two put it in opposite orders, each by more than any stated margin, and it's otherwise too close to tell if one is within that margin. Signs are counted likewise. A percentage is null where the mean size is within the margin. Agreement between methods doesn't show that they're right.", "quantities": [{"quantity": "log₁₀ K of binding, with 12 outer waters", "methods_and_checks": ["Single points in def2-TZVPD and SMD water, with any CCSD(T) in a local approximation (DLPNO) and near its basis limit, on B3LYP-D4's structures and vibrations of the lowest forms that a learned potential proposed, at 25 °C. Any CCSD(T) has ωB97M-V's outer waters. All methods share their arrangements, which scatter by about 6 kJ/mol a solute, so small differences between members may be chance. Against 553 binding constants that were measured, or follow from measured constants, ωB97M-V's values with 12 outer waters were 2.5 powers of ten off on average (50% of their mean size), with a mean error of +1.8. The other methods' average misses were: PBE0-D3(BJ) 3.3, r²SCAN-D4 2.9, CCSD(T) 2.5 (on 131). Between like-charged cases that differ only in the ion or the ligand, the 2741 changes were off by 67% of their measured mean size, and 92% of the 1754 of a power of ten or more had the right sign. Within one oxidation state, the 2708 changes were off by 67% of their measured mean size, and 92% of the 1736 of a power of ten or more had the right sign. The check of ωB97M-V, whose marks were 2 powers of ten, 50% and 85%, was missed."], "members": [{"member": "Fe", "note": "[Fe(NH₂OH)₂(H₂O)₄]³⁺ + NH₂OH ⇌ [Fe(NH₂OH)₃(H₂O)₃]³⁺ + H₂O.", "ωB97M-V": 5.2, "PBE0-D3(BJ)": 5.5, "r²SCAN-D4": 5.4}, {"member": "Ga", "note": "[Ga(NH₂OH)₂(H₂O)₄]³⁺ + NH₂OH ⇌ [Ga(NH₂OH)₃(H₂O)₃]³⁺ + H₂O.", "ωB97M-V": 0.5, "PBE0-D3(BJ)": 0.8, "r²SCAN-D4": 0.5, "CCSD(T)": 0.6}, {"member": "Ru", "note": "[Ru(NH₂OH)₂(H₂O)₄]³⁺ + NH₂OH ⇌ [Ru(NH₂OH)₃(H₂O)₃]³⁺ + H₂O.", "ωB97M-V": 5.7, "PBE0-D3(BJ)": 6.8, "r²SCAN-D4": 7.0}, {"member": "In", "note": "[In(NH₂OH)₂(H₂O)₄]³⁺ + NH₂OH ⇌ [In(NH₂OH)₃(H₂O)₃]³⁺ + H₂O.", "ωB97M-V": 1.1, "PBE0-D3(BJ)": 1.6, "r²SCAN-D4": 2.2, "CCSD(T)": 1.3}], "agreement": {"margin": 0.5, "all methods": {"on_each_member's_sign": {"agree": 3, "disagree": 0, "too_close_to_tell": 1}, "on_each_pair's_order": {"agree": 5, "disagree": 0, "too_close_to_tell": 1}}, "PBE0-D3(BJ) against ωB97M-V": {"on_each_member's_sign": {"agree": 3, "disagree": 0, "too_close_to_tell": 1}, "on_each_pair's_order": {"agree": 5, "disagree": 0, "too_close_to_tell": 1}, "mean_difference": 0.55, "mean_absolute_difference_as_percent_of_the_mean_size": 17.6, "mean_absolute_difference_in_changes_between_members_as_percent_of_their_mean_size": 13.2}, "r²SCAN-D4 against ωB97M-V": {"on_each_member's_sign": {"agree": 3, "disagree": 0, "too_close_to_tell": 1}, "on_each_pair's_order": {"agree": 5, "disagree": 0, "too_close_to_tell": 1}, "mean_difference": 0.65, "mean_absolute_difference_as_percent_of_the_mean_size": 20.8, "mean_absolute_difference_in_changes_between_members_as_percent_of_their_mean_size": 24.4}, "CCSD(T) against ωB97M-V": {"on_each_member's_sign": {"agree": 1, "disagree": 0, "too_close_to_tell": 1}, "on_each_pair's_order": {"agree": 1, "disagree": 0}, "mean_difference": 0.15, "mean_absolute_difference_as_percent_of_the_mean_size": 18.7, "mean_absolute_difference_in_changes_between_members_as_percent_of_their_mean_size": 16.7}}}, {"quantity": "log₁₀ K of binding, with no outer waters", "methods_and_checks": ["Single points in def2-TZVPD and SMD water, with any CCSD(T) in a local approximation (DLPNO) and near its basis limit, on B3LYP-D4's structures and vibrations of the lowest forms that a learned potential proposed, at 25 °C. Each species' form was chosen by ωB97M-V, allowing for outer waters, and so needn't be its lowest without them, or in another method. Against 553 binding constants that were measured, or follow from measured constants, ωB97M-V's values with no outer waters were 9.3 powers of ten off on average (185% of their mean size), with a mean error of +9.3. The other methods' average misses were: PBE0-D3(BJ) 10.0, r²SCAN-D4 10.1, LC-ωPBE-D3(BJ) 10.4, CCSD(T) 9.1 (on 188). Between like-charged cases that differ only in the ion or the ligand, the 2741 changes were off by 121% of their measured mean size, and 93% of the 1754 of a power of ten or more had the right sign. Within one oxidation state, the 2708 changes were off by 120% of their measured mean size, and 93% of the 1736 of a power of ten or more had the right sign. The check of ωB97M-V, whose marks were 2 powers of ten, 50% and 85%, was missed."], "members": [{"member": "Fe", "note": "[Fe(NH₂OH)₂(H₂O)₄]³⁺ + NH₂OH ⇌ [Fe(NH₂OH)₃(H₂O)₃]³⁺ + H₂O.", "ωB97M-V": 5.7, "PBE0-D3(BJ)": 6.7, "r²SCAN-D4": 6.9, "LC-ωPBE-D3(BJ)": 6.6}, {"member": "Ga", "note": "[Ga(NH₂OH)₂(H₂O)₄]³⁺ + NH₂OH ⇌ [Ga(NH₂OH)₃(H₂O)₃]³⁺ + H₂O.", "ωB97M-V": 4.5, "PBE0-D3(BJ)": 5.6, "r²SCAN-D4": 5.7, "LC-ωPBE-D3(BJ)": 5.4, "CCSD(T)": 4.7}, {"member": "Ru", "note": "[Ru(NH₂OH)₂(H₂O)₄]³⁺ + NH₂OH ⇌ [Ru(NH₂OH)₃(H₂O)₃]³⁺ + H₂O.", "ωB97M-V": 7.6, "PBE0-D3(BJ)": 9.2, "r²SCAN-D4": 10.4, "LC-ωPBE-D3(BJ)": 8.5}, {"member": "In", "note": "[In(NH₂OH)₂(H₂O)₄]³⁺ + NH₂OH ⇌ [In(NH₂OH)₃(H₂O)₃]³⁺ + H₂O.", "ωB97M-V": 2.8, "PBE0-D3(BJ)": 3.8, "r²SCAN-D4": 4.0, "LC-ωPBE-D3(BJ)": 3.6, "CCSD(T)": 3.0}], "agreement": {"margin": 0.5, "all methods": {"on_each_member's_sign": {"agree": 4, "disagree": 0}, "on_each_pair's_order": {"agree": 6, "disagree": 0}}, "PBE0-D3(BJ) against ωB97M-V": {"on_each_member's_sign": {"agree": 4, "disagree": 0}, "on_each_pair's_order": {"agree": 6, "disagree": 0}, "mean_difference": 1.17, "mean_absolute_difference_as_percent_of_the_mean_size": 22.8, "mean_absolute_difference_in_changes_between_members_as_percent_of_their_mean_size": 12.2}, "r²SCAN-D4 against ωB97M-V": {"on_each_member's_sign": {"agree": 4, "disagree": 0}, "on_each_pair's_order": {"agree": 6, "disagree": 0}, "mean_difference": 1.6, "mean_absolute_difference_as_percent_of_the_mean_size": 31.1, "mean_absolute_difference_in_changes_between_members_as_percent_of_their_mean_size": 30.8}, "LC-ωPBE-D3(BJ) against ωB97M-V": {"on_each_member's_sign": {"agree": 4, "disagree": 0}, "on_each_pair's_order": {"agree": 6, "disagree": 0}, "mean_difference": 0.875, "mean_absolute_difference_as_percent_of_the_mean_size": 17.0, "mean_absolute_difference_in_changes_between_members_as_percent_of_their_mean_size": 1.9}, "CCSD(T) against ωB97M-V": {"on_each_member's_sign": {"agree": 2, "disagree": 0}, "on_each_pair's_order": {"agree": 1, "disagree": 0}, "mean_difference": 0.2, "mean_absolute_difference_as_percent_of_the_mean_size": 5.5, "mean_absolute_difference_in_changes_between_members_as_percent_of_their_mean_size": 0.0}}}, {"quantity": "the product's shortest bond from the centre to that ligand, in Å", "methods_and_checks": ["B3LYP-D4 in C-PCM water, with no outer waters. Each species' form was chosen by ωB97M-V, allowing for outer waters, and so needn't be its lowest without them, or in another method."], "members": [{"member": "Fe", "note": "In [Fe(NH₂OH)₃(H₂O)₃]³⁺.", "B3LYP-D4": 1.971}, {"member": "Ga", "note": "In [Ga(NH₂OH)₃(H₂O)₃]³⁺.", "B3LYP-D4": 1.96}, {"member": "Ru", "note": "In [Ru(NH₂OH)₃(H₂O)₃]³⁺.", "B3LYP-D4": 1.957}, {"member": "In", "note": "In [In(NH₂OH)₃(H₂O)₃]³⁺.", "B3LYP-D4": 2.17}]}]}